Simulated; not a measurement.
{"formula": "Y3Zn3Al", "space_group": "C2/m", "property": "electric field gradients and quadrupole couplings", "method": {"name": "r²SCAN", "program": "dft", "known_error": "In our tests on 74 crystals, 83 quadrupole couplings of various elements lay typically 10% from the measured ones, and within 25% four times in five, though small ones can be far off."}, "notes": ["The gradients are for atoms at rest. Vzz is the tensor's principal value of largest size. A coupling is the size of eQVzz/h, for the isotope's tabulated quadrupole moment Q (Stone, IAEA, INDC(NDS)-0833, 2021). A site's number counts its element's sites in the structure's order."], "caution": "Some of these results are doubtful; see the notes after them.", "values": {"sites": {"Y1": {"Vzz_1e21_V_per_m2": 3.93, "asymmetry": 0.6}, "Y2": {"Vzz_1e21_V_per_m2": -3.03, "asymmetry": 0.73}, "Y3": {"Vzz_1e21_V_per_m2": -2.36, "asymmetry": 0.99}, "Zn1": {"Vzz_1e21_V_per_m2": 2.67, "asymmetry": 0.73, "isotope": "67Zn", "quadrupole_coupling_size_MHz": 7.88, "highest_NQR_line_MHz": 2.18}, "Zn2": {"Vzz_1e21_V_per_m2": -2.59, "asymmetry": 0.12, "isotope": "67Zn", "quadrupole_coupling_size_MHz": 7.65, "highest_NQR_line_MHz": 2.29}, "Zn3": {"Vzz_1e21_V_per_m2": -0.98, "asymmetry": 0.75, "isotope": "67Zn", "quadrupole_coupling_size_MHz": 2.89, "highest_NQR_line_MHz": 0.798}, "Al": {"Vzz_1e21_V_per_m2": 1.55, "asymmetry": 0.65, "Vzz_axis": "at 82° to its shortest bond (to Zn)", "isotope": "27Al", "quadrupole_coupling_size_MHz": 5.51, "highest_NQR_line_MHz": 1.55}}}, "structure": {"cell": {"a": 10.649, "b": 4.318, "c": 14.414, "beta": 109.42}, "sites": [["Y", "4i", 0.0355, 0, 0.3844], ["Y", "4i", 0.1068, 0, 0.9206], ["Y", "4i", 0.2506, 0, 0.2264], ["Zn", "4i", 0.371, 0, 0.4588], ["Zn", "4i", 0.3934, 0, 0.9248], ["Zn", "4i", 0.4578, 0, 0.7656], ["Al", "4i", 0.2526, 0, 0.6037]], "relaxed_in": "r²SCAN", "starting_structure": "a calculated one from the Alexandria database"}, "ground_state": {"method": "r²SCAN", "program": "dft", "energy_above_hull_meV_per_atom": 37, "magnetic_order": "none"}, "notes_on_the_results": {"notes": ["By Löwdin's projections, Al's p orbital along the axis of Vzz holds 0.98 electrons, and the two across it 1.06 each on average. These counts move charge from anions to cations, so they compare only between sites with like neighbours, and to about 0.03 electron. In our tests an imbalance of under 0.2 electron followed the gradient poorly.", "At Y1, Y2, Y3, Zn1, Zn2 and Zn3, a coarser mesh of k-points may change the gradient by up to a quarter, or by 0.04 × 10²¹ V/m² where it is small.", "Where the asymmetry is near 1, Vzz's sign and axis say little."]}, "run_times": {"this_property": ["r²SCAN single point with electric field gradients, 2 runs (14 atoms): 14 s (288 k-points) and 30 s (735 k-points) on 16 vCPUs (AMD EPYC).", "r²SCAN single point (14 atoms, 288 k-points): 21 s on 16 vCPUs (AMD EPYC).", "Together these used 17 vCPU-minutes."]}}